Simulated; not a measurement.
{"formula": "Sc6CrGa2", "space_group": "P-62m", "property": "optical response and colour of a metal", "method": {"name": "r²SCAN", "program": "dft", "known_error": "In our tests on 21 metals, its reflectance near 633 nm missed the measured one by 4 percentage points in the median, but by 19 to 28 in copper, TiN and AuAl₂, and in an earlier test by 38 in VN."}, "notes": ["The spectrum is that of independent particles, without local fields or spin–orbit coupling. The free electrons' damping isn't calculated, but taken as 0.1 eV. The transitions between bands are smeared by 0.1 eV, and their lifetimes, which would smooth peaks and dips, are left out.", "A reflectance is a flat surface's at normal incidence, and the colour is that of its mirror reflection in daylight. They and ε are means over polarisations. The film is free-standing and has that mean ε, and the sunlight is AM1.5G. The sphere is far smaller than the wavelength, and a value for a range is a mean over photon energy. The dip is the lowest clear local minimum from 390 to 750 nm, and its place is only rough.", "The lowest plasmon is taken as the first energy at which ε₁ rises through zero with an ε₂ under 2, or under 5 if that zero is sharp. The strongest peak of energy loss can lie far higher. Over 8 eV ε₁ often grazes zero, so the plasmon can be many eV wide, and another zero could have counted. Its energy hasn't been tested against measurement.", "The remaining notes are on the crystal's structure and ground state.", "r²SCAN puts the magnetic metals Cr, Fe and Co too low in energy beside many of their compounds, so one that has been made can seem unstable, most of all where that element is among its competing phases.", "r²SCAN can give a metal moments that are too large, or that the real one lacks, and can choose the wrong order."], "caution": "Some of these results are doubtful; see the notes after them.", "structure": {"cell": {"a": 7.885, "c": 3.558}, "sites": [["Sc", "3f", 0.3962, 0, 0], ["Sc", "3g", 0.7313, 0, 0.5], ["Cr", "1a", 0, 0, 0], ["Ga", "2d", "1/3", "2/3", 0.5]], "relaxed_in": "r²SCAN", "starting_structure": "a calculated one from the Alexandria database"}, "values": {"unscreened_plasma_energy_of_free_electrons_eV": 2.74, "least_unscreened_plasma_energy_over_polarisations_eV": 1.23, "polarisation_of_plasmon_and_onset": "along c", "lowest_plasmon_eV": 13.72, "interband_onset_eV": null, "reflectance_percent": {"450 nm": 39, "550 nm": 41, "633 nm": 48, "650 nm": 50}, "permittivity_at_633_nm": {"ε1": -0.51, "ε2": 13}, "dip_in_reflectance": {"wavelength_nm": 450, "reflectance_percent": 39}, "interband_ε2": {"0.5 eV": 23, "0.75 eV": 26, "1 eV": 32, "1.25 eV": 28, "1.5 eV": 19, "2 eV": 13, "3 eV": 13, "5 eV": 6.1}, "plasmonic_quality_−ε1/ε2_at_633_nm": 0.04, "colour_CIELAB": {"L*": 71, "a*": 4, "b*": 3, "C*": 5}, "sunlight_absorbed_by_an_opaque_piece_percent": 49, "daylight_through_a_10_nm_film_percent": 36, "width_of_hyperbolic_range_eV": 0.0, "absorption_of_a_small_sphere_in_water_um2_per_um3": {"400 to 700 nm": 18, "700 to 1350 nm": 6.1}, "mean_interband_ε2_from_800_to_2500_nm": 27}, "ground_state": {"method": "r²SCAN", "program": "dft", "energy_above_hull_meV_per_atom": 53, "magnetic_order": "ferromagnetic"}, "notes_on_the_results": {"notes": ["The free electrons' plasma energy is 2.74 eV (1.2 across c and 4.4 along c). The plasmon is given for light polarised along c, where the crystal conducts best. That polarisation's ε₁ first rises through zero at 2.24 eV, but with an ε₂ of 8.9 that is too damped to count as a plasmon. The lowest zero that is sharp, or has little loss, is the plasmon at 13.72 eV.", "Up to 8 eV, the mean ε₂ of the transitions between bands has local peaks of 33 at 1.0 eV and 7.5 at 5.5 eV. For light polarised along c, the ε₂ of the transitions between bands is already over 1 at 0.3 eV, the lowest energy that is looked at, so no onset is given. A clear window, in which it stays under 1 just above the plasmon, is looked for only where the plasmon lies under 5 eV.", "At 633 nm, by axis, ε is 0.53 + 14i across c and −2.6 + 11i along c.", "The absorption of a small sphere of it in water has no strong, clear peak between 0.5 and 5 eV, but rises to 73 μm² per μm³ by 5 eV. The sphere's plasmon needs ε₁ near −3.5 and a small ε₂.", "From 0.3 eV, the lowest energy that is looked at, to 1.71 eV, ε₁ is negative for one polarisation and positive for another, and that is the widest of several such stretches. But to count as hyperbolic it has to be larger in size than ε₂ in both, and no such range is 0.05 eV wide. Within that stretch it comes nearest at 0.48 eV, where ε is 26 + 30i across c and −63 + 30i along c.", "These are the figures of the magnetic order that is given, and can change much with that order. The plasma energy and colour can be far off if the moments are false. Its free electrons move almost only along one direction. Such a metal often opens a gap by a Peierls distortion, which needs a larger cell or less symmetry than the relaxation allows."]}, "run_times": {"this_property": ["r²SCAN single point with independent-particle optics (9 atoms, 686 k-points, 145 bands, k·p interpolation between the k-points, spin-polarised): 57 s on 16 vCPUs (AMD EPYC)."]}}